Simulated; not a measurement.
{"formula": "MnPtZn4", "space_group": "Cmmm", "property": "plasma frequency and Fermi velocity", "method": {"name": "r²SCAN", "program": "The DFT code and BoltzTraP2 26.3.1", "known_error": "In our tests on 28 metals, its plasma frequencies missed the measured ones by 13% in the median and were mostly too high, most of all in the magnets Fe and FeSn, at 1.7 and 2.6 times the measured."}, "notes": ["BoltzTraP2 interpolated the bands from 2426 irreducible k-points. The sums over the Fermi surface are at 300 K, without spin–orbit coupling, averaged over magnetic domains. The plasma frequency is Drude's, unscreened. All electrons are taken to have one mean free path λ, which isn't calculated. Correlations that make electrons heavier are left out.", "These are the figures of the magnetic order that is given, and can change much with that order.", "The remaining notes are on the crystal's structure and ground state.", "r²SCAN can give a metal moments that are too large, or that the real one lacks, and can choose the wrong order."], "caution": "The crystal's structure or ground state is in some doubt; see the notes after the results.", "structure": {"cell": {"a": 3.888, "b": 11.484, "c": 3.817}, "sites": [["Mn", "2a", 0, 0, 0], ["Pt", "2c", 0.5, 0, 0.5], ["Zn", "4i", 0, 0.3315, 0], ["Zn", "4j", 0, 0.1633, 0.5]], "relaxed_in": "r²SCAN", "starting_structure": "a calculated one from the Alexandria database"}, "values": {"plasma_frequency_eV": 4.76, "rms_fermi_velocity_1e5_m_per_s": 6.63, "resistivity_times_mean_free_path_1e-16_ohm_m2": 15.4, "lowest_plasma_frequency_eV": 4.47, "highest_plasma_frequency_eV": 5.16, "resistivity_times_mean_free_path_along_best_axis_1e-16_ohm_m2": 12.9, "resistivity_times_mean_free_path_along_worst_axis_1e-16_ohm_m2": 18.3}, "ground_state": {"method": "r²SCAN", "program": "dft", "energy_above_hull_meV_per_atom": 45, "magnetic_order": "antiferromagnetic"}, "notes_on_the_results": {"notes": ["The plasma frequency is 5.16 eV along b, 4.63 along c and 4.47 along a, with a root mean square of 4.76. On their own k-mesh, these sums have 0.28 states per eV and atom at the Fermi level.", "The resistivity times λ is 12.9 × 10⁻¹⁶ Ω m² along b, 16.1 along c and 18.3 along a, with a harmonic mean of 15.4.", "The remaining notes are on the crystal's structure and ground state.", "In its magnetic order, a distortion strains the crystal by up to 0.3%, which is averaged out in the structure that is given."]}, "run_times": {"this_property": ["r²SCAN single point with band energies, 11 runs (12 atoms, 640 k-points, spin-polarised): from 23 s (bands at 426 k-points) to 2.1 min (bands at 124 k-points) on 16 vCPUs, summing to 9.8 min.", "BoltzTraP2, band interpolation and Boltzmann transport, 4 runs (12 atoms, 12 bands): from 12 s (124 irreducible k-points) to 51 s (2,426 irreducible k-points) on 4 vCPUs (AMD EPYC), summing to 92 s.", "Together these used 2.7 vCPU-hours."]}}